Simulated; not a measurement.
{"formula": "MgHg2S3", "space_group": "Imm2", "property": "dielectric response", "method": {"name": "r²SCAN perturbation theory for the field, and r²SCAN+rVV10 finite displacements for the vibrations, at 0 K", "program": "dft", "known_error": "In our tests against measurements, in r²SCAN, electronic permittivities of main-group and closed-shell compounds were typically 4% too high (65 crystals), and static ones under 20 were 4% off (85, mostly measured at room temperature)."}, "notes": ["In our tests on crystals that have gaps under 1.5 eV and no Pb or Bi, the electronic permittivity was up to 40% off.", "The indices and the reflectance, at normal incidence, hold well below the gap and above the vibrations, and the polarisability is by Clausius and Mossotti's relation. A single permittivity is a mean over directions, and the single index and the reflectance follow from the mean electronic permittivity. The principal indices are listed lowest first, and the birefringence is their spread.", "Tensors have x along a and y in the plane of a and b, and a Born tensor is that of the atom at its site's listed position, with a row for each direction of the field. An element's sites are numbered in the structure's order.", "The listed frequencies are harmonic, at Γ and transverse, with each degenerate set given once. Stability away from Γ wasn't calculated.", "The static permittivity is for a cell that keeps its shape, so it leaves out any part from a piezoelectric strain.", "The values leave out spin–orbit coupling.", "The remaining notes are on the crystal's structure and ground state.", "Without spin–orbit coupling, a narrow gap in r²SCAN+rVV10 of a compound of Sb, Te, Hg or Tl can be too wide as well as too narrow."], "caution": "Some of these results are doubtful; see the notes after them.", "values": {"static_permittivity": 14.0, "electronic_permittivity": 6.53, "ionic_permittivity": 7.5, "refractive_index": 2.55, "principal_refractive_indices": [2.52, 2.535, 2.609], "birefringence": 0.089, "reflectance_below_the_gap": 0.191, "electronic_polarisability_Å3_per_formula_unit": 22.7, "static_permittivity_tensor": [[15.6, 0, 0], [0, 13.4, 0], [0, 0, 13.0]], "electronic_permittivity_tensor": [[6.81, 0, 0], [0, 6.43, 0], [0, 0, 6.35]], "born_charges_e": [{"site": "Mg", "mean": 1.96, "tensor": [[1.78, 0, 0], [0, 1.99, 0], [0, 0, 2.11]]}, {"site": "Hg", "mean": 2.6, "tensor": [[2.74, 0, 0], [0, 2.56, 0.33], [0, -0.36, 2.49]]}, {"site": "S1", "mean": -2.29, "tensor": [[-2.02, 0, 0], [0, -2.46, 0], [0, 0, -2.4]]}, {"site": "S2", "mean": -2.43, "tensor": [[-2.62, 0, 0], [0, -2.33, 0.02], [0, -0.03, -2.34]]}], "infrared_active_frequencies_cm-1": [46, 55, 58, 135, 146, 203, 240, 251, 270, 275, 340, 341, 356], "permittivity_that_each_adds": [0.47, 0.58, 1.4, 0.86, 0.93, 1.34, 0.63, 0.56, 0.01, 0.0, 0.26, 0.26, 0.2], "other_optical_frequencies_cm-1": [24, 242], "highest_polar_longitudinal_frequency_cm-1": 376}, "structure": {"cell": {"a": 4.125, "b": 12.313, "c": 5.781}, "sites": [["Mg", "2a", 0, 0, 0], ["Hg", "4d", 0, 0.3348, 0.0057], ["S", "2b", 0, 0.5, 0.2739], ["S", "4d", 0, 0.161, 0.2455]], "relaxed_in": "r²SCAN+rVV10", "starting_structure": "a calculated one from the Alexandria database"}, "ground_state": {"method": "r²SCAN+rVV10", "program": "dft", "energy_above_hull_meV_per_atom": 54, "magnetic_order": "none"}, "notes_on_the_results": {"notes": ["The least direct gap is only 0.93 eV in r²SCAN, whose gaps are usually too narrow, so the electronic permittivity and the figures that follow from it may be too large. In our tests r²SCAN's ε∞ was 7% above measurement in GaAs, but 29% in Cu₂O, whose band edge has d states.", "Of the 7.50 that the ions add to the mean permittivity, 1.40 comes from the vibration at 58 cm⁻¹ (kinetic energy 48% S, 37% Mg and 15% Hg), 1.34 from that at 203 cm⁻¹ (88% S) and 0.93 from that at 146 cm⁻¹ (52% S, 29% Hg and 19% Mg). The lowest vibration that adds 0.1 or more is at 46 cm⁻¹ (89% Hg), and adds 0.47. The polar vibrations' mean frequency, weighted by what each adds and taken over inverse squares, is 87 cm⁻¹.", "The lowest optical vibration's kinetic energy is 94% Hg, and the highest one's 54% Mg and 46% S."]}, "run_times": {"this_property": ["r²SCAN+rVV10 finite-difference Γ-point phonons with their ground state (6 atoms, 144 k-points): 34 s on 16 vCPUs (AMD EPYC).", "r²SCAN DFPT permittivity and Born charges with their ground state (6 atoms, 144 k-points, 972-point k-mesh for the density and further k-points of its own for the field's response): 2.5 min on 4 vCPUs (Intel Xeon 6975P-C).", "Together these used 19 vCPU-minutes."]}}